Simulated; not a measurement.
{"formula": "Cd3ZnTe4", "space_group": "I-42m", "property": "point defect", "of": {"defect": "Te vacancy"}, "method": {"name": "HSE06 supercell at one k-point, with the atoms held where r²SCAN+rVV10 left them after a search in PBEsol, and corrected for its size", "program": "VASP 6.6.1, with our DFT code for the band gap and the permittivities, and pydefect 0.10.1 for the correction", "known_error": "Seven anion vacancies' levels were 0.5 eV from measured ones on average."}, "notes": ["Charges from +2 to −4 were calculated, in a supercell of 48 atoms whose images lie 12.0 Å apart. There, at one mean-value k-point, away from Γ, VASP relaxed 21 defect structures with PBEsol, and then, with r²SCAN+rVV10, the best at each charge that the defect held. A relaxation stops, often at its first step in the second functional, once it is predicted to gain under 4 meV more in the first or 8 meV in the second, and that gain is counted. One that runs out of steps may have up to 50 meV left. The size correction (after Kumagai and Oba) uses a static permittivity of 10.4 to 10.5 by axis.", "The remaining notes are on the crystal's structure and ground state.", "The gap in r²SCAN+rVV10 is typically 20 to 30% too narrow, by our tests.", "With spin–orbit coupling a gap in r²SCAN+rVV10 is usually too narrow, so it needn't be nearer the real one than the gap without."], "values": {"host_band_gap_eV": 1.71, "stable_charges": [2, 0], "transition_levels": [{"charges": "+2/0", "above_valence_band_eV": 0.91, "below_conduction_band_eV": 0.8}]}, "structure": {"cell": {"a": 6.409, "c": 12.79}, "sites": [["Cd", "2a", 0, 0, 0], ["Cd", "4d", 0, 0.5, 0.25], ["Zn", "2b", 0, 0, 0.5], ["Te", "8i", 0.2377, 0.2377, 0.3803]], "relaxed_in": "r²SCAN+rVV10", "starting_structure": "a calculated one from the Alexandria database"}, "ground_state": {"method": "r²SCAN+rVV10", "program": "our DFT code", "energy_above_hull_meV_per_atom": 4, "magnetic_order": "none"}, "notes_on_the_results": {"notes": ["VASP then ran HSE06 on five of the defect's structures and on the perfect cell, with the atoms held. Those are the states that were stable in r²SCAN or might become so, and the hybrid hasn't tested any other charge. The valence-band top is the perfect cell's highest level, moved by r²SCAN's step from its k-point to the true top, and the gap of 1.7 eV is HSE06's by our DFT code. These values leave out spin–orbit coupling, which narrows the ground state's gap by 0.27 eV.", "As the Fermi level rises through the gap, the defect's charge goes from +2 to 0. (+2/0) lies 0.91 eV above the valence-band top and 0.80 eV below the conduction-band bottom. It takes more than one electron at once (negative U), and there the charge +1 lies 0.50 eV higher. No negative state was found to be stable in the gap (though the crossing (0/−2) lies only 0.01 eV inside the conduction band).", "Counting from the valence-band top, the study from r²SCAN+rVV10's energies, in the same gap, has (+2/0) at 0.70 eV; (0/−2) at 1.53 eV.", "At a charge of +2, its nearest Zn (at first 2.64 Å away) moves about 0.65 Å outwards, and its 3 nearest Cd (at first 2.82 Å away) move about 0.65 Å outwards. At a charge of 0, its nearest Zn (at first 2.64 Å away) moves about 0.6 Å outwards, and its 3 nearest Cd (at first 2.82 Å away) move by up to 0.5 Å outwards and 0.9 Å inwards."]}, "run_times": {"this_property": ["Our DFT code, r²SCAN single point, 2 runs (8 atoms): 5 s (32 k-points) and 12 s (147 k-points) on 4 vCPUs (Intel Xeon).", "Our DFT code, r²SCAN single point with band energies, 3 runs (8 atoms): from 6 s (32 k-points, bands at 3 k-points) to 19 s (32 k-points, bands at 39 k-points) on 4 vCPUs, summing to 40 s.", "Our DFT code, HSE06 single point (8 atoms, 75 k-points): 46 s on 16 vCPUs (Intel Xeon).", "Our DFT code, r²SCAN DFPT Γ-point phonons, permittivity and Born charges with their ground state (8 atoms, 5×5×5 k-mesh, 7×7×7 k-mesh for the density and further k-points of its own for the field's response): 4.1 min on 4 vCPUs (Intel Xeon 6975P-C).", "pydefect, finite-size charge corrections, 27 runs: 2 to 3 s each on 4 vCPUs, summing to 61 s.", "Its runs, timed or not, include those on the perfect crystal, and the semilocal search for the defect's structures."]}}